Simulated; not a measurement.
{"formula": "CrPSe", "space_group": "P2_13", "property": "refractive index and optical absorption", "method": {"name": "r²SCAN by independent particles, moved to HSE06's gap, without excitons, local fields, phonons or spin–orbit coupling", "program": "dft", "known_error": "We have no test on magnets, and in our tests on 54 other crystals with direct gaps over 1.2 eV, it missed the refractive index measured below the gap by 3% on average."}, "notes": ["In a magnet one shift for all transitions is crude, and those within an ion's own shell, which colour many such crystals, are missing.", "HSE06 can open a false gap in a magnetic chalcogenide, pnictide or intermetallic compound of V, Cr, Fe, Co or Ni that is really a metal, or make a real gap far too wide: in one of our tests three times the measured one.", "The onsets share the error of HSE06's gap. In our tests on 44 magnetic insulators of 3d metals, HSE06 missed the measured gap, mostly an edge of absorption, by 0.7 eV on average, and was usually too wide.", "Coordinates of k are in the reciprocal axes of the conventional cell.", "The remaining notes are on the crystal's structure and ground state.", "r²SCAN can choose the wrong magnetic order, or give one to a crystal that really has none."], "caution": "Some of these results are doubtful; see the notes after them.", "structure": {"cell": {"a": 5.988}, "sites": [["Cr", "4a", 0.0115, 0.0115, 0.0115], ["P", "4a", 0.6106, 0.6106, 0.6106], ["Se", "4a", 0.3888, 0.3888, 0.3888]], "relaxed_in": "r²SCAN", "starting_structure": "a calculated one from the Alexandria database"}, "values": {"refractive_index_at_long_wavelengths": 3.54, "electronic_permittivity": 12.5, "refractive_index_at_589_nm": 4.54, "abbe_number": null, "onset_of_direct_absorption_at_1_per_μm_eV": 2.1, "onset_above_band_gap_eV": 0.26, "onset_of_direct_absorption_at_10_per_μm_eV": 2.31, "direct_absorption_at_589_nm_per_μm": 1.2, "efficiency_of_an_ideal_solar_cell_0.5_μm_thick_by_direct_absorption_percent": 17.4}, "ground_state": {"method": "r²SCAN", "program": "dft", "energy_above_hull_meV_per_atom": 73, "magnetic_order": "ferromagnetic"}, "notes_on_the_results": {"notes": ["Every transition is moved up by 0.47 eV, which makes the least direct gap 2.09 eV, as in HSE06. The band gap in HSE06 is 1.84 eV, and without phonons nothing is absorbed between the two.", "The transition across r²SCAN's least direct gap, at a point near k = (0.4, 0, 0.33), is weak: its Kane energy 2|p|²/m is 0.60 eV, as a mean over polarisations. The first transition at that point whose mean Kane energy is 1 eV or more lies 0.24 eV higher.", "Up to 9 eV, the mean ε₂, smoothed by 0.1 eV, has peaks of 19 at 3.3 eV and 14 at 4.9 eV.", "Light of 589 nm lies above the direct gap, so the index there is the real part of a complex one, which we haven't tested and which can change fast with the wavelength. The index rises by 0.9429 from 656 to 486 nm, for an Abbe number of 3.8, which doesn't count, since the crystal absorbs at or near those wavelengths.", "Sunlight (AM1.5G) offers 18.6 mA/cm² above the band gap of 1.84 eV, of which a film 500 nm thick on a mirror, with no reflection at its front, absorbs 12.4 by direct transitions. With only the radiative loss of a perfect absorber with that gap, a film's efficiency would be 17.4%.", "The remaining notes are on the crystal's structure and ground state.", "Without a U, the gap in r²SCAN of a compound with moments on an open d shell can be several times too narrow."]}, "run_times": {"this_property": ["HSE06 single point with band energies (12 atoms, 32 k-points, bands at 4 k-points, spin-polarised): 27 s on 16 vCPUs (AMD EPYC).", "PBEsol+U single point (12 atoms, 3×3×3 k-mesh, spin-polarised): 7 s on 4 vCPUs (Intel Xeon).", "HSE06 single point (12 atoms, 32 k-points, spin-polarised): 22 s on 16 vCPUs (AMD EPYC).", "r²SCAN single point with independent-particle optics (12 atoms, 250 k-points, 139 bands, k·p interpolation between the k-points, spin-polarised): 1.9 min on 4 vCPUs (Intel Xeon).", "r²SCAN single point with independent-particle optics (12 atoms, 250 k-points, 1 k-point for the optics, 39 empty bands, spin-polarised): 99 s on 4 vCPUs (Intel Xeon).", "Together these used 28 vCPU-minutes."]}}